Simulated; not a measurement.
{"formula": "PbVO2(SeO3)F", "space_group": "Pbca", "property": "relaxed structure and ground state", "method": {"name": "PBE", "program": "dft", "in_general": "The crystal is relaxed with density functional theory in a plane-wave PAW code, using PBE, a GGA functional, with spin. DFT starts from a learned potential's guess (PET-MAD or PET-OMat) where that lies near the starting structure, and from the starting structure too where the guess goes far. A few collinear magnetic orders are tried wherever a moment survives, and the relaxation keeps the starting symmetry unless such an order lowers it. All this is at 0 K, for perfectly ordered crystals, without zero-point energy, spin–orbit coupling, a Hubbard U or long-range dispersion forces.", "caveats": ["Spin–orbit coupling, which is left out, may narrow this gap. In our tests on 186 insulators with lead, pooled over methods from PBE and r²SCAN to hybrids and G₀W₀, it took 0.3 eV off the gap in the median, and up to 1.4."]}, "structure": {"cell": {"a": 8.329, "b": 13.228, "c": 10.024}, "sites": [["Pb", "8c", 0.1493, 0.1706, 0.2408], ["V", "8c", 0.0847, 0.5964, 0.9505], ["Se", "8c", 0.1809, 0.5903, 0.5545], ["O", "8c", 0.0499, 0.0144, 0.3737], ["O", "8c", 0.1359, 0.6098, 0.3921], ["O", "8c", 0.132, 0.1523, 0.5682], ["O", "8c", 0.1825, 0.6658, 0.8439], ["O", "8c", 0.2349, 0.0389, 0.0586], ["F", "8c", 0.0974, 0.6981, 0.1044]], "relaxed_in": "PBE", "starting_structure": "a measured one from the Crystallography Open Database", "before_relaxation": {"space_group": "Pbca", "cell": {"a": 8.147, "b": 13.026, "c": 9.812}, "sites": [["Pb", "8c", 0.142, 0.1733, 0.2343], ["V", "8c", 0.0827, 0.5972, 0.9502], ["Se", "8c", 0.1724, 0.5891, 0.55], ["O", "8c", 0.0449, 0.0155, 0.3717], ["O", "8c", 0.1336, 0.6076, 0.3845], ["O", "8c", 0.1411, 0.152, 0.5681], ["O", "8c", 0.1766, 0.6664, 0.8364], ["O", "8c", 0.2279, 0.04, 0.054], ["F", "8c", 0.0977, 0.7014, 0.0997]]}}, "values": {"volume_Å3_per_atom": 15.34, "density_g_per_cm3": 5.25, "formation_energy_eV_per_atom": -1.711, "band_gap_eV": 2.84, "least_direct_gap_eV": 2.84, "magnetic_order": "none"}, "measured": ["Measured at an unlisted temperature: a = 8.147 Å, b = 13.026 Å and c = 9.812 Å (Cao et al., Inorganic Chemistry, 2014; COD 4340647). The relaxed volume is 6.1% larger. In the measured cell, the relaxed fractional coordinates put every atom within 0.10 Å of its measured place."], "notes_on_the_results": {"notes": ["Relaxed PbVO₂(SeO₃)F: space group Pbca, 72 atoms in the primitive cell, 15.34 Å³ per atom, 5.25 g/cm³", "Neighbours: Pb has 6 O at 2.48 to 2.92 Å and 2 F at 2.54 and 2.60 Å [1 more O at 3.29 Å]. V has 5 O (2 at 1.63 to 1.68, 2 at 1.96 to 2.00 and 1 at 2.35 Å, the nearest two 106° apart) and 1 F at 2.05 Å [VO₅F octahedron, uneven bonds, angles 76 to 106°]. Se has 3 O (1 at 1.69 and 2 at 1.77 Å) [SeO₃ trigonal pyramid]. O1 has 2 V at 1.68 and 2.35 Å (98° apart) and 1 Pb at 2.59 Å. O2 has 1 Se at 1.69 Å and 2 Pb at 2.48 and 2.84 Å. O3 and O5 have 1 Se at 1.77 Å, 1 V at 1.96 to 2.00 Å (Se–O–V 123 to 129°) and 1 Pb at 2.62 to 2.92 Å. O4 has 1 V at 1.63 Å and 1 Pb at 2.78 Å (V–O–Pb 159°). F has 1 V at 2.05 Å and 2 Pb at 2.54 and 2.60 Å. The shortest V–V distance is 3.08 Å and Pb–V 3.79 Å.", "Formation energy: −1.711 eV per atom, from fcc Pb (space group Fm-3m), bcc V (space group Im-3m), trigonal Se (space group P3_121), O₂ molecules and F₂ molecules.", "Magnetism: no moments survive from a start with parallel spins.", "Band gap (PBE): 2.84 eV, direct, at Γ. Spin–orbit coupling, which is left out, may narrow this gap. In our tests on 186 insulators with lead, pooled over methods from PBE and r²SCAN to hybrids and G₀W₀, it took 0.3 eV off the gap in the median, and up to 1.4."]}, "run_times": {"this_calculation": ["The learned potential PET-OMat, first guess at the structure, which DFT may not use (72 atoms): 13 s on 4 vCPUs (Intel Xeon).", "PBE single point (72 atoms, 12 k-points, spin-polarised): 1.9 min on 16 vCPUs (Intel Xeon).", "PBE relaxation, 2 runs (72 atoms): 42 s (36 k-points, 2 steps) and 55 s (12 k-points, 11 steps) on 16 vCPUs (Intel Xeon).", "PBE single point with band energies, 2 runs (72 atoms, 12 k-points): 23 s (bands at 4 k-points) and 46 s (bands at 28 k-points) on 16 vCPUs (Intel Xeon).", "Together these used 75 vCPU-minutes."]}}